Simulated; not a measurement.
{"formula": "TlCrTeO6", "space_group": "P-31c", "property": "magnetic ground state among collinear orders", "method": {"name": "r²SCAN", "program": "dft", "known_error": "On insulators without a U in our tests, it told rightly whether a magnet has a net moment or is an antiferromagnet in 124 of 135, missed measured ordered moments by 0.4 μB on average, and gave an order to 9 of 22 that really have none. Its competing phases and elements may have used any of our builds. Put on one zero, their energies agreed within 0.13 meV per atom in nine of ten, but about one magnetic run in fifty ended in another state."}, "notes": ["The moments are spins alone, and a site's is that within a sphere whose radius is about 0.4 of its atom's shortest bond.", "The values with spin–orbit coupling rest on a further run, with no atom moved and the spins started along c. All the others leave it out."], "caution": "Some of these results are doubtful; see the notes after them.", "structure": {"cell": {"a": 5.147, "c": 9.454}, "sites": [["Tl", "2b", 0, 0, 0], ["Cr", "2c", "1/3", "2/3", 0.25], ["Te", "2d", "2/3", "1/3", 0.25], ["O", "12i", 0.0058, 0.3679, 0.6382]], "relaxed_in": "r²SCAN", "starting_structure": "a calculated one from the Open Quantum Materials Database"}, "values": {"magnetic_order": "antiferromagnetic", "kind_of_order_is_decided_in_this_method": true, "net_moment_μB_per_formula_unit": 0.0, "site_moments_μB": {"Cr": [2.35, -2.35]}, "with_spin_orbit": {"sizes_of_spin_moments_μB": {"Cr": 2.35}}, "without_it_on_the_same_k_points": {"sizes_of_spin_moments_μB": {"Cr": 2.35}}, "list_of_orders": [{"order": "the ground state's order (spins opposed in 2/3 of the Cr–Cr pairs at 5.15 Å and 2/3 at 5.58 Å)", "energy_meV_per_magnetic_atom": -12.5}, {"order": "spins opposed in 2/3 of the Cr–Cr pairs at 5.15 Å and half at 5.58 Å", "energy_meV_per_magnetic_atom": -12.1}, {"order": "spins opposed in 2/3 of the Cr–Cr pairs at 5.15 Å and 1/3 at 5.58 Å", "energy_meV_per_magnetic_atom": -11.6}, {"order": "spins opposed in none of the Cr–Cr pairs at 5.15 Å and all at 5.58 Å", "energy_meV_per_magnetic_atom": -4.7}, {"order": "parallel spins", "energy_meV_per_magnetic_atom": 0}]}, "ground_state": {"method": "r²SCAN", "program": "dft", "energy_above_hull_meV_per_atom": 0}, "notes_on_the_results": {"notes": ["By their coarse meshes of k-points, the list's energies can be several meV off.", "Spins are opposed in 2/3 of the Cr–Cr pairs at 5.15 Å and in 2/3 at 5.58 Å. The spins form alternating (110) layers, 2.6 Å apart.", "This is the lowest state found from seven collinear starts. The list's distances and energies, per Cr, are from rougher runs with fewer k-points, on the structure relaxed from parallel spins. With the full k-points, and relaxed only where that promised a gain, this state lies 12.5 meV per Cr below parallel spins. Relaxing this order promised next to no gain, so its structure is the one to which the parallel start relaxed. The list leaves out further states, from −2.4 up.", "The ground state's band edges weren't searched for again with spin–orbit coupling, so its gap with that may be too wide.", "Without a U, the gap in r²SCAN of a compound with moments on an open d shell can be several times too narrow."]}}